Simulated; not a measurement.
{"series": "Core levels after adsorption of compounds of Hf on bare NiAl(110)", "what_changes": "the ligands", "about": "These values are gathered from the members' own records, and the series may have further members that aren't given here. A pair of members is compared in the methods that have both. The methods disagree on it if two put it in opposite orders, each by more than any stated margin, and it's otherwise too close to tell if one is within that margin. Signs are counted likewise. A percentage is null where the mean size is within the margin. Agreement between methods doesn't show that they're right.", "quantities": [{"quantity": "Hf 4f7/2 binding energy from the Fermi level, in eV", "methods_and_checks": ["Plane-wave PAW DFT in VASP 6.6.1, as the difference of total energies with and without a core hole, corrected on a surface for the hole's periodic images. Each functional takes the same structure, which r²SCAN+rVV10 in our DFT code relaxed, mostly from a learned potential's proposal. Each element's binding energies are tied to one measured line, so the functionals' agreement on their size shows little, and it's their changes between members that test them. The runs have a frozen core, and on our test molecules r²SCAN's 2p shifts of Al, Si, P and S were on average 6 to 7% larger than all-electron PySCF's, by up to 0.6 eV, and some metals' were off by as large a share or more. A small shift whose initial- and final-state parts nearly cancel can be off by a larger one. A member with unlike atoms of an element gives the sort that its note names. Unless the quantity names an element, that atom can be of another element from one member to the next, as the one that binds comes first. Outside metals each face has its own zero, its vacuum level, so a change of binding energy between faces includes that of their potentials, and spectra wouldn't show it as it stands. Members can differ in their site and coverage, and their own records have the known errors."], "members": [{"member": "HfCl4", "note": "4f7/2 of Hf in HfCl4, bonded to 4 Cl, and to Ni of the surface; its sort is unchecked against measurements", "r²SCAN": 16.01, "RPBE": 15.85, "PBEsol": 15.77}, {"member": "Hf(NMe2)4", "note": "4f7/2 of Hf in Hf(NMe2)4, bonded to 4 N, and to Ni of the surface; its sort is unchecked against measurements", "r²SCAN": 15.54, "RPBE": 15.43, "PBEsol": 15.3}, {"member": "HfCp(NMe2)3", "note": "4f7/2 of Hf in HfCp(NMe2)3, bonded to 3 N and 5 C, and to Ni of the surface; its sort is unchecked against measurements", "r²SCAN": 16.18, "RPBE": 16.03, "PBEsol": 15.91}], "agreement": {"margin": 0.1, "all methods": {"on_each_member's_sign": {"agree": 3, "disagree": 0}, "on_each_pair's_order": {"agree": 3, "disagree": 0}}, "RPBE against r²SCAN": {"on_each_member's_sign": {"agree": 3, "disagree": 0}, "on_each_pair's_order": {"agree": 3, "disagree": 0}, "mean_difference": -0.14, "mean_absolute_difference_as_percent_of_the_mean_size": 0.9, "mean_absolute_difference_in_changes_between_members_as_percent_of_their_mean_size": 7.8}, "PBEsol against r²SCAN": {"on_each_member's_sign": {"agree": 3, "disagree": 0}, "on_each_pair's_order": {"agree": 3, "disagree": 0}, "mean_difference": -0.25, "mean_absolute_difference_as_percent_of_the_mean_size": 1.6, "mean_absolute_difference_in_changes_between_members_as_percent_of_their_mean_size": 4.7}}}, {"quantity": "shift of the named atom's line from the free molecule's, in eV", "methods_and_checks": ["Plane-wave PAW DFT in VASP 6.6.1, as the difference of total energies with and without a core hole, corrected on a surface for the hole's periodic images. Each functional takes the same structure, which r²SCAN+rVV10 in our DFT code relaxed, mostly from a learned potential's proposal. Each element's binding energies are tied to one measured line, so the functionals' agreement on their size shows little, and it's their changes between members that test them. The runs have a frozen core, and on our test molecules r²SCAN's 2p shifts of Al, Si, P and S were on average 6 to 7% larger than all-electron PySCF's, by up to 0.6 eV, and some metals' were off by as large a share or more. A small shift whose initial- and final-state parts nearly cancel can be off by a larger one. A member with unlike atoms of an element gives the sort that its note names. Unless the quantity names an element, that atom can be of another element from one member to the next, as the one that binds comes first. Outside metals each face has its own zero, its vacuum level, so a change of binding energy between faces includes that of their potentials, and spectra wouldn't show it as it stands. Members can differ in their site and coverage, and their own records have the known errors."], "members": [{"member": "HfCl4", "note": "4f7/2 of Hf in HfCl4, bonded to 4 Cl, and to Ni of the surface; counted from free HfCl4's Hf bonded to 4 Cl; its sort is unchecked against measurements", "r²SCAN": -3.44, "RPBE": -3.45, "PBEsol": -3.31}, {"member": "Hf(NMe2)4", "note": "4f7/2 of Hf in Hf(NMe2)4, bonded to 4 N, and to Ni of the surface; counted from free Hf(NMe2)4's Hf bonded to 4 N; its sort is unchecked against measurements", "r²SCAN": 0.17, "RPBE": 0.04, "PBEsol": 0.19}, {"member": "HfCp(NMe2)3", "note": "4f7/2 of Hf in HfCp(NMe2)3, bonded to 3 N and 5 C, and to Ni of the surface; counted from free HfCp(NMe2)3's Hf bonded to 3 N and 5 C; its sort is unchecked against measurements", "r²SCAN": 0.56, "RPBE": 0.41, "PBEsol": 0.55}], "agreement": {"margin": 0.1, "all methods": {"on_each_member's_sign": {"agree": 2, "disagree": 0, "too_close_to_tell": 1}, "on_each_pair's_order": {"agree": 3, "disagree": 0}}, "RPBE against r²SCAN": {"on_each_member's_sign": {"agree": 2, "disagree": 0, "too_close_to_tell": 1}, "on_each_pair's_order": {"agree": 3, "disagree": 0}, "mean_difference": -0.0967, "mean_absolute_difference_as_percent_of_the_mean_size": 7.0, "mean_absolute_difference_in_changes_between_members_as_percent_of_their_mean_size": 3.5}, "PBEsol against r²SCAN": {"on_each_member's_sign": {"agree": 3, "disagree": 0}, "on_each_pair's_order": {"agree": 3, "disagree": 0}, "mean_difference": 0.0467, "mean_absolute_difference_as_percent_of_the_mean_size": 3.8, "mean_absolute_difference_in_changes_between_members_as_percent_of_their_mean_size": 3.5}}}, {"quantity": "shift from the substrate's own line, of a surface atom that the species has changed, in eV", "methods_and_checks": ["Plane-wave PAW DFT in VASP 6.6.1, as the difference of total energies with and without a core hole, corrected on a surface for the hole's periodic images. Each functional takes the same structure, which r²SCAN+rVV10 in our DFT code relaxed, mostly from a learned potential's proposal. Each element's binding energies are tied to one measured line, so the functionals' agreement on their size shows little, and it's their changes between members that test them. The runs have a frozen core, and on our test molecules r²SCAN's 2p shifts of Al, Si, P and S were on average 6 to 7% larger than all-electron PySCF's, by up to 0.6 eV, and some metals' were off by as large a share or more. A small shift whose initial- and final-state parts nearly cancel can be off by a larger one. A member with unlike atoms of an element gives the sort that its note names. Unless the quantity names an element, that atom can be of another element from one member to the next, as the one that binds comes first. Outside metals each face has its own zero, its vacuum level, so a change of binding energy between faces includes that of their potentials, and spectra wouldn't show it as it stands. Members can differ in their site and coverage, and their own records have the known errors."], "members": [{"member": "HfCl4", "note": "2p3/2 of surface Ni bonded to 6 Al and 4 Ni, and to Hf of the species; its sort is unchecked against measurements", "r²SCAN": 0.66, "RPBE": 0.59, "PBEsol": 0.57}, {"member": "Hf(NMe2)4", "note": "2p3/2 of surface Ni bonded to 6 Al and 4 Ni, and to Hf of the species; its sort is unchecked against measurements", "r²SCAN": 0.17, "RPBE": 0.13, "PBEsol": 0.11}, {"member": "HfCp(NMe2)3", "note": "2p3/2 of surface Ni bonded to 6 Al and 4 Ni, and to Hf of the species; its sort is unchecked against measurements", "r²SCAN": -0.1, "RPBE": -0.13, "PBEsol": -0.15}], "agreement": {"margin": 0.1, "all methods": {"on_each_member's_sign": {"agree": 2, "disagree": 0, "too_close_to_tell": 1}, "on_each_pair's_order": {"agree": 3, "disagree": 0}}, "RPBE against r²SCAN": {"on_each_member's_sign": {"agree": 2, "disagree": 0, "too_close_to_tell": 1}, "on_each_pair's_order": {"agree": 3, "disagree": 0}, "mean_difference": -0.0467, "mean_absolute_difference_as_percent_of_the_mean_size": 15.1, "mean_absolute_difference_in_changes_between_members_as_percent_of_their_mean_size": 5.3}, "PBEsol against r²SCAN": {"on_each_member's_sign": {"agree": 2, "disagree": 0, "too_close_to_tell": 1}, "on_each_pair's_order": {"agree": 3, "disagree": 0}, "mean_difference": -0.0667, "mean_absolute_difference_as_percent_of_the_mean_size": 21.5, "mean_absolute_difference_in_changes_between_members_as_percent_of_their_mean_size": 5.3}}}, {"quantity": "N 1s binding energy from the Fermi level, in eV", "methods_and_checks": ["Plane-wave PAW DFT in VASP 6.6.1, as the difference of total energies with and without a core hole, corrected on a surface for the hole's periodic images. Each functional takes the same structure, which r²SCAN+rVV10 in our DFT code relaxed, mostly from a learned potential's proposal. Each element's binding energies are tied to one measured line, so the functionals' agreement on their size shows little, and it's their changes between members that test them. The runs have a frozen core, and on our test molecules r²SCAN's 2p shifts of Al, Si, P and S were on average 6 to 7% larger than all-electron PySCF's, by up to 0.6 eV, and some metals' were off by as large a share or more. A small shift whose initial- and final-state parts nearly cancel can be off by a larger one. A member with unlike atoms of an element gives the sort that its note names. Unless the quantity names an element, that atom can be of another element from one member to the next, as the one that binds comes first. Outside metals each face has its own zero, its vacuum level, so a change of binding energy between faces includes that of their potentials, and spectra wouldn't show it as it stands. Members can differ in their site and coverage, and their own records have the known errors."], "members": [{"member": "Hf(NMe2)4", "note": "1s of N in Hf(NMe2)4, bonded to 2 C and Hf, and to Al of the surface; its sort is unchecked against measurements", "r²SCAN": 398.16, "RPBE": 398.2, "PBEsol": 398.34}, {"member": "HfCp(NMe2)3", "note": "1s of N in HfCp(NMe2)3, bonded to 2 C and Hf, and to Al of the surface; its sort is unchecked against measurements", "r²SCAN": 398.31, "RPBE": 398.33, "PBEsol": 398.48}], "agreement": {"margin": 0.1, "all methods": {"on_each_member's_sign": {"agree": 2, "disagree": 0}, "on_each_pair's_order": {"agree": 1, "disagree": 0}}, "RPBE against r²SCAN": {"on_each_member's_sign": {"agree": 2, "disagree": 0}, "on_each_pair's_order": {"agree": 1, "disagree": 0}, "mean_difference": 0.03, "mean_absolute_difference_as_percent_of_the_mean_size": 0.0, "mean_absolute_difference_in_changes_between_members_as_percent_of_their_mean_size": 13.3}, "PBEsol against r²SCAN": {"on_each_member's_sign": {"agree": 2, "disagree": 0}, "on_each_pair's_order": {"agree": 1, "disagree": 0}, "mean_difference": 0.175, "mean_absolute_difference_as_percent_of_the_mean_size": 0.0, "mean_absolute_difference_in_changes_between_members_as_percent_of_their_mean_size": 6.7}}}, {"quantity": "C 1s binding energy from the Fermi level, in eV", "methods_and_checks": ["Plane-wave PAW DFT in VASP 6.6.1, as the difference of total energies with and without a core hole, corrected on a surface for the hole's periodic images. Each functional takes the same structure, which r²SCAN+rVV10 in our DFT code relaxed, mostly from a learned potential's proposal. Each element's binding energies are tied to one measured line, so the functionals' agreement on their size shows little, and it's their changes between members that test them. The runs have a frozen core, and on our test molecules r²SCAN's 2p shifts of Al, Si, P and S were on average 6 to 7% larger than all-electron PySCF's, by up to 0.6 eV, and some metals' were off by as large a share or more. A small shift whose initial- and final-state parts nearly cancel can be off by a larger one. A member with unlike atoms of an element gives the sort that its note names. Unless the quantity names an element, that atom can be of another element from one member to the next, as the one that binds comes first. Outside metals each face has its own zero, its vacuum level, so a change of binding energy between faces includes that of their potentials, and spectra wouldn't show it as it stands. Members can differ in their site and coverage, and their own records have the known errors."], "members": [{"member": "Hf(NMe2)4", "note": "1s of C in Hf(NMe2)4, bonded to 3 H and N; its sort is unchecked against measurements", "r²SCAN": 285.34, "RPBE": 285.34, "PBEsol": 285.31}, {"member": "HfCp(NMe2)3", "note": "1s of C in HfCp(NMe2)3, bonded to 3 H and N; its sort is unchecked against measurements", "r²SCAN": 285.32, "RPBE": 285.31, "PBEsol": 285.29}], "agreement": {"margin": 0.1, "all methods": {"on_each_member's_sign": {"agree": 2, "disagree": 0}, "on_each_pair's_order": {"agree": 0, "disagree": 0, "too_close_to_tell": 1}}, "RPBE against r²SCAN": {"on_each_member's_sign": {"agree": 2, "disagree": 0}, "on_each_pair's_order": {"agree": 0, "disagree": 0, "too_close_to_tell": 1}, "mean_difference": -0.005, "mean_absolute_difference_as_percent_of_the_mean_size": 0.0, "mean_absolute_difference_in_changes_between_members_as_percent_of_their_mean_size": null}, "PBEsol against r²SCAN": {"on_each_member's_sign": {"agree": 2, "disagree": 0}, "on_each_pair's_order": {"agree": 0, "disagree": 0, "too_close_to_tell": 1}, "mean_difference": -0.03, "mean_absolute_difference_as_percent_of_the_mean_size": 0.0, "mean_absolute_difference_in_changes_between_members_as_percent_of_their_mean_size": null}}}]}